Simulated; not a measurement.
{"material": "amorphous Ca₀.₇Al₀.₃O₀.₈₄N₀.₂₁ on GaN", "family": "amorphous insulators on GaN and silicon carbide", "design": {"channel": "GaN", "host": "Ca", "guest": "Al", "share": 0.3, "nitrogen": 0.2}, "what": "one periodic stack of amorphous Ca₀.₇Al₀.₃O₀.₈₄N₀.₂₁ and GaN(0001), with two interfaces", "formula": "Al18Ca42Ga120H18N134O57", "method": "Quenched from the melt with the learned potential PET-MAD, and partly relaxed in r²SCAN with the channel's inner planes held. The barriers use this stack's line-up, HSE06 edges for the channel, and dielectric-dependent PBE0 edges for the vibrating glass. The channel is two mirrored halves, whose backs are capped with hydrogen and face each other across a gap.", "check_against_measurements": {"summary": "Barriers for holes were compared with 18 photoemission values from three groups, mostly of simple oxides on GaN. A change of insulator within one group's values was 0.63 eV off, against 1.03 eV for predicting no change, but among the metal oxides alone it was hardly better than predicting no change. Barriers for electrons failed the same check (1.6 eV off, no better than no change), and oxynitrides, the interface's own dipole and the other properties are unchecked.", "properties": {"barrier for holes": {"bar": "missed, with an error in a change of 0.63 eV, where 0.5 was allowed and predicting no change gives 1.03", "least_change_taken_as_resolved": "0.65 eV"}}, "failed": {"barrier for electrons": "an error in a change of 1.63 eV, against a bar of 0.50 and 1.60 for predicting no change"}}, "known_limit": "Against 12 measured cases on GaN and SiC, ten of this method's conduction edges were within about 0.8 eV, as often high as low. MgO's was about 3 eV too low, and that of an oxide of Al and Ti 1.5 eV too high. So a change in the barrier for electrons between insulators was no better than predicting none.", "caveats": ["By our own rule, a cell is partly crystallised if its cations' strongest Bragg peak is over half a perfect crystal's. Glassy ones have 0.15 to 0.4 of it, and some lie between.", "The hybrid's gaps of these glasses can miss those of real films by about 2 eV either way. Silica's is 9.9 eV against a measured 8.9 (Afanas'ev and Stesmans, 2000), and MgO's barriers on GaN are 2.3 eV for holes and 0.1 for electrons, against a measured 1.2 and 2.8 (Supardan and colleagues, 2019)."], "quench_ps": 13.8, "partly_crystallised": false, "strongest_bragg_peak_of_the_cations": 0.258, "barriers_ev": {"electrons": 0.734, "holes": -0.051}, "r2scan_gap_at_one_k_point_ev": 1.111, "largest_force_left_ev_angstrom": 0.045, "structure_from_learned_potential": {"lattice_angstrom": [[9.567, 5.524, 0.0], [-9.567, 5.524, 0.0], [0.0, 0.0, 50.176]], "sites_fractional": [["Ga", 0.0004, 0.5013, 0.5583], ["Ga", 0.183, 0.8347, 0.5612], ["Ga", 0.0091, 0.004, 0.5591], ["Ga", 0.1683, 0.333, 0.5495], ["Ga", 0.3312, 0.6627, 0.5612], ["Ga", 0.3469, 0.1797, 0.5626], ["Ga", 0.5108, 0.5099, 0.5586], ["Ga", 0.6674, 0.8529, 0.558], ["Ga", 0.5214, 0.0085, 0.5575], ["Ga", 0.6749, 0.3421, 0.5614], ["Ga", 0.8429, 0.6756, 0.5595], ["Ga", 0.8161, 0.1513, 0.559], ["N", 0.1699, 0.6645, 0.5465], ["N", 0.3467, 0.0088, 0.5484], ["N", 0.1754, 0.1686, 0.5458], ["N", 0.3373, 0.5022, 0.5463], ["N", 0.4909, 0.8263, 0.5452], ["N", 0.5087, 0.3422, 0.5464], ["N", 0.6758, 0.683, 0.5475], ["N", 0.845, 0.0034, 0.545], ["N", 0.673, 0.1817, 0.5443], ["N", 0.8374, 0.5069, 0.5458], ["N", 0.015, 0.8396, 0.5475], ["N", 0.9948, 0.3266, 0.5478], ["Ga", 0.1676, 0.6674, 0.5078], ["Ga", 0.335, 0.0015, 0.5087], ["Ga", 0.168, 0.1635, 0.5066], ["Ga", 0.3372, 0.5038, 0.5065], ["Ga", 0.4983, 0.832, 0.5069], ["Ga", 0.5012, 0.3334, 0.5081], ["Ga", 0.6689, 0.6694, 0.5079], ["Ga", 0.8351, 0.0002, 0.5068], ["Ga", 0.6669, 0.1693, 0.5065], ["Ga", 0.8322, 0.5, 0.5076], ["Ga", 0.0022, 0.8335, 0.5082], ["Ga", 0.9961, 0.3323, 0.5069], ["N", 0.0, 0.5, 0.4947], ["N", 0.1667, 0.8333, 0.4947], ["N", 0.0, 0.0, 0.4947], ["N", 0.1667, 0.3333, 0.4947], ["N", 0.3333, 0.6667, 0.4947], ["N", 0.3333, 0.1667, 0.4947], ["N", 0.5, 0.5, 0.4947], ["N", 0.6667, 0.8333, 0.4947], ["N", 0.5, 0.0, 0.4947], ["N", 0.6667, 0.3333, 0.4947], ["N", 0.8333, 0.6667, 0.4947], ["N", 0.8333, 0.1667, 0.4947], ["Ga", 0.0, 0.5, 0.4557], ["Ga", 0.1667, 0.8333, 0.4557], ["Ga", 0.0, 0.0, 0.4557], ["Ga", 0.1667, 0.3333, 0.4557], ["Ga", 0.3333, 0.6667, 0.4557], ["Ga", 0.3333, 0.1667, 0.4557], ["Ga", 0.5, 0.5, 0.4557], ["Ga", 0.6667, 0.8333, 0.4557], ["Ga", 0.5, 0.0, 0.4557], ["Ga", 0.6667, 0.3333, 0.4557], ["Ga", 0.8333, 0.6667, 0.4557], ["Ga", 0.8333, 0.1667, 0.4557], ["N", 0.1667, 0.6667, 0.4429], ["N", 0.3333, 1.0, 0.4429], ["N", 0.1667, 0.1667, 0.4429], ["N", 0.3333, 0.5, 0.4429], ["N", 0.5, 0.8333, 0.4429], ["N", 0.5, 0.3333, 0.4429], ["N", 0.6667, 0.6667, 0.4429], ["N", 0.8333, 1.0, 0.4429], ["N", 0.6667, 0.1667, 0.4429], ["N", 0.8333, 0.5, 0.4429], ["N", 0.0, 0.8333, 0.4429], ["N", 1.0, 0.3333, 0.4429], ["Ga", 0.1667, 0.6667, 0.4039], ["Ga", 0.3333, 1.0, 0.4039], ["Ga", 0.1667, 0.1667, 0.4039], ["Ga", 0.3333, 0.5, 0.4039], ["Ga", 0.5, 0.8333, 0.4039], ["Ga", 0.5, 0.3333, 0.4039], ["Ga", 0.6667, 0.6667, 0.4039], ["Ga", 0.8333, 1.0, 0.4039], ["Ga", 0.6667, 0.1667, 0.4039], ["Ga", 0.8333, 0.5, 0.4039], ["Ga", 0.0, 0.8333, 0.4039], ["Ga", 1.0, 0.3333, 0.4039], ["N", 0.0, 0.5, 0.3911], ["N", 0.1667, 0.8333, 0.3911], ["N", 0.0, 0.0, 0.3911], ["N", 0.1667, 0.3333, 0.3911], ["N", 0.3333, 0.6667, 0.3911], ["N", 0.3333, 0.1667, 0.3911], ["N", 0.5, 0.5, 0.3911], ["N", 0.6667, 0.8333, 0.3911], ["N", 0.5, 0.0, 0.3911], ["N", 0.6667, 0.3333, 0.3911], ["N", 0.8333, 0.6667, 0.3911], ["N", 0.8333, 0.1667, 0.3911], ["Ga", 0.0, 0.5, 0.3521], ["Ga", 0.1667, 0.8333, 0.3521], ["Ga", 0.0, 0.0, 0.3521], ["Ga", 0.1667, 0.3333, 0.3521], ["Ga", 0.3333, 0.6667, 0.3521], ["Ga", 0.3333, 0.1667, 0.3521], ["Ga", 0.5, 0.5, 0.3521], ["Ga", 0.6667, 0.8333, 0.3521], ["Ga", 0.5, 0.0, 0.3521], ["Ga", 0.6667, 0.3333, 0.3521], ["Ga", 0.8333, 0.6667, 0.3521], ["Ga", 0.8333, 0.1667, 0.3521], ["N", 0.1667, 0.6667, 0.3394], ["N", 0.3333, 1.0, 0.3394], ["N", 0.1667, 0.1667, 0.3394], ["N", 0.3333, 0.5, 0.3394], ["N", 0.5, 0.8333, 0.3394], ["N", 0.5, 0.3333, 0.3394], ["N", 0.6667, 0.6667, 0.3394], ["N", 0.8333, 1.0, 0.3394], ["N", 0.6667, 0.1667, 0.3394], ["N", 0.8333, 0.5, 0.3394], ["N", 0.0, 0.8333, 0.3394], ["N", 1.0, 0.3333, 0.3394], ["H", 0.3333, 1.0, 0.3191], ["H", 0.1667, 0.1667, 0.3191], ["H", 0.3333, 0.5, 0.3191], ["H", 0.5, 0.8333, 0.3191], ["H", 0.6667, 0.6667, 0.3191], ["H", 0.6667, 0.1667, 0.3191], ["H", 0.8333, 0.5, 0.3191], ["H", 0.0, 0.8333, 0.3191], ["H", 1.0, 0.3333, 0.3191], ["Ga", 0.9986, 0.499, 0.9943], ["Ga", 0.1618, 0.8299, 1.0], ["Ga", 0.0045, 0.0022, 0.9984], ["Ga", 0.1592, 0.3284, 0.0066], ["Ga", 0.3341, 0.6638, 0.0003], ["Ga", 0.3371, 0.1652, 0.0009], ["Ga", 0.4987, 0.4974, 0.9993], ["Ga", 0.6675, 0.829, 0.0022], ["Ga", 0.4948, 0.9905, 0.0002], ["Ga", 0.6704, 0.3361, 0.9998], ["Ga", 0.8335, 0.6671, 0.0025], ["Ga", 0.8224, 0.1626, 0.9936], ["N", 0.1648, 0.6629, 0.0112], ["N", 0.3304, 0.9956, 0.013], ["N", 0.1714, 0.1678, 0.0137], ["N", 0.3309, 0.495, 0.0125], ["N", 0.4987, 0.8287, 0.0141], ["N", 0.502, 0.3324, 0.0126], ["N", 0.6615, 0.6605, 0.0142], ["N", 0.8353, 0.0035, 0.0113], ["N", 0.6613, 0.1637, 0.0114], ["N", 0.8365, 0.4985, 0.0127], ["N", 0.9998, 0.8349, 0.0136], ["N", 0.9917, 0.3288, 0.011], ["Ga", 0.1654, 0.6655, 0.0507], ["Ga", 0.3331, 0.9989, 0.0517], ["Ga", 0.167, 0.1651, 0.0526], ["Ga", 0.3349, 0.5009, 0.0523], ["Ga", 0.5, 0.8331, 0.0523], ["Ga", 0.501, 0.3335, 0.0516], ["Ga", 0.666, 0.6659, 0.0524], ["Ga", 0.8345, 0.0021, 0.0505], ["Ga", 0.6665, 0.1662, 0.0507], ["Ga", 0.8343, 0.4994, 0.0514], ["Ga", 0.0004, 0.8341, 0.0519], ["Ga", 0.9956, 0.3328, 0.051], ["N", 0.0, 0.5, 0.0645], ["N", 0.1667, 0.8333, 0.0645], ["N", 0.0, 0.0, 0.0645], ["N", 0.1667, 0.3333, 0.0645], ["N", 0.3333, 0.6667, 0.0645], ["N", 0.3333, 0.1667, 0.0645], ["N", 0.5, 0.5, 0.0645], ["N", 0.6667, 0.8333, 0.0645], ["N", 0.5, 0.0, 0.0645], ["N", 0.6667, 0.3333, 0.0645], ["N", 0.8333, 0.6667, 0.0645], ["N", 0.8333, 0.1667, 0.0645], ["Ga", 0.0, 0.5, 0.1035], ["Ga", 0.1667, 0.8333, 0.1035], ["Ga", 0.0, 0.0, 0.1035], ["Ga", 0.1667, 0.3333, 0.1035], ["Ga", 0.3333, 0.6667, 0.1035], ["Ga", 0.3333, 0.1667, 0.1035], ["Ga", 0.5, 0.5, 0.1035], ["Ga", 0.6667, 0.8333, 0.1035], ["Ga", 0.5, 0.0, 0.1035], ["Ga", 0.6667, 0.3333, 0.1035], ["Ga", 0.8333, 0.6667, 0.1035], ["Ga", 0.8333, 0.1667, 0.1035], ["N", 0.1667, 0.6667, 0.1163], ["N", 0.3333, 1.0, 0.1163], ["N", 0.1667, 0.1667, 0.1163], ["N", 0.3333, 0.5, 0.1163], ["N", 0.5, 0.8333, 0.1163], ["N", 0.5, 0.3333, 0.1163], ["N", 0.6667, 0.6667, 0.1163], ["N", 0.8333, 1.0, 0.1163], ["N", 0.6667, 0.1667, 0.1163], ["N", 0.8333, 0.5, 0.1163], ["N", 0.0, 0.8333, 0.1163], ["N", 1.0, 0.3333, 0.1163], ["Ga", 0.1667, 0.6667, 0.1553], ["Ga", 0.3333, 1.0, 0.1553], ["Ga", 0.1667, 0.1667, 0.1553], ["Ga", 0.3333, 0.5, 0.1553], ["Ga", 0.5, 0.8333, 0.1553], ["Ga", 0.5, 0.3333, 0.1553], ["Ga", 0.6667, 0.6667, 0.1553], ["Ga", 0.8333, 1.0, 0.1553], ["Ga", 0.6667, 0.1667, 0.1553], ["Ga", 0.8333, 0.5, 0.1553], ["Ga", 0.0, 0.8333, 0.1553], ["Ga", 1.0, 0.3333, 0.1553], ["N", 0.0, 0.5, 0.168], ["N", 0.1667, 0.8333, 0.168], ["N", 0.0, 0.0, 0.168], ["N", 0.1667, 0.3333, 0.168], ["N", 0.3333, 0.6667, 0.168], ["N", 0.3333, 0.1667, 0.168], ["N", 0.5, 0.5, 0.168], ["N", 0.6667, 0.8333, 0.168], ["N", 0.5, 0.0, 0.168], ["N", 0.6667, 0.3333, 0.168], ["N", 0.8333, 0.6667, 0.168], ["N", 0.8333, 0.1667, 0.168], ["Ga", 0.0, 0.5, 0.207], ["Ga", 0.1667, 0.8333, 0.207], ["Ga", 0.0, 0.0, 0.207], ["Ga", 0.1667, 0.3333, 0.207], ["Ga", 0.3333, 0.6667, 0.207], ["Ga", 0.3333, 0.1667, 0.207], ["Ga", 0.5, 0.5, 0.207], ["Ga", 0.6667, 0.8333, 0.207], ["Ga", 0.5, 0.0, 0.207], ["Ga", 0.6667, 0.3333, 0.207], ["Ga", 0.8333, 0.6667, 0.207], ["Ga", 0.8333, 0.1667, 0.207], ["N", 0.1667, 0.6667, 0.2198], ["N", 0.3333, 1.0, 0.2198], ["N", 0.1667, 0.1667, 0.2198], ["N", 0.3333, 0.5, 0.2198], ["N", 0.5, 0.8333, 0.2198], ["N", 0.5, 0.3333, 0.2198], ["N", 0.6667, 0.6667, 0.2198], ["N", 0.8333, 1.0, 0.2198], ["N", 0.6667, 0.1667, 0.2198], ["N", 0.8333, 0.5, 0.2198], ["N", 0.0, 0.8333, 0.2198], ["N", 1.0, 0.3333, 0.2198], ["H", 0.3333, 1.0, 0.2401], ["H", 0.1667, 0.1667, 0.2401], ["H", 0.3333, 0.5, 0.2401], ["H", 0.5, 0.8333, 0.2401], ["H", 0.6667, 0.6667, 0.2401], ["H", 0.6667, 0.1667, 0.2401], ["H", 0.8333, 0.5, 0.2401], ["H", 0.0, 0.8333, 0.2401], ["H", 1.0, 0.3333, 0.2401], ["Ca", 0.1842, 0.9917, 0.6146], ["Al", 0.3296, 0.0736, 0.8955], ["Ca", 0.7363, 0.6801, 0.629], ["O", 0.4889, 0.492, 0.6897], ["Ca", 0.657, 0.4037, 0.8918], ["Ca", 0.2904, 0.4995, 0.6978], ["O", 0.9538, 0.0275, 0.6799], ["Ca", 0.5247, 0.1465, 0.9429], ["Ca", 0.6478, 0.713, 0.8964], ["O", 0.791, 0.041, 0.8671], ["O", 0.1464, 0.2646, 0.712], ["O", 0.6885, 0.7906, 0.8294], ["O", 0.5406, 0.8344, 0.9182], ["O", 0.8739, 0.7696, 0.7763], ["O", 0.1806, 0.9914, 0.9165], ["N", 0.2588, 0.8699, 0.7593], ["Ca", 0.4739, 0.5953, 0.8359], ["Ca", 0.0891, 0.4454, 0.8903], ["O", 0.0497, 0.4174, 0.8466], ["Al", 0.4158, 0.8198, 0.8928], ["O", 0.6828, 0.3619, 0.9605], ["Al", 0.5222, 0.3615, 0.608], ["Ca", 0.0257, 0.2401, 0.667], ["O", 0.0177, 0.0283, 0.5957], ["Ca", 0.7829, 0.2759, 0.6391], ["N", 0.9947, 0.4958, 0.9569], ["Ca", 0.8309, 0.3118, 0.7664], ["Al", 0.3526, 0.8123, 0.6873], ["O", 0.7969, 0.3193, 0.9096], ["Al", 0.8397, 0.3425, 0.9451], ["O", 0.7594, 0.4645, 0.7142], ["Ca", 0.0841, 0.931, 0.7585], ["O", 0.225, 0.8342, 0.5972], ["O", 0.0183, 0.3311, 0.7951], ["Ca", 0.7503, 0.6116, 0.808], ["Al", 0.5082, 0.8175, 0.9529], ["O", 0.3493, 0.966, 0.7026], ["O", 0.1661, 0.2928, 0.9016], ["Ca", 0.91, 0.1282, 0.7193], ["O", 0.7468, 0.8789, 0.7152], ["Ca", 0.8748, 0.6022, 0.7491], ["O", 0.5503, 0.4416, 0.6406], ["Ca", 0.8748, 0.1999, 0.8343], ["O", 0.2574, 0.3567, 0.8327], ["O", 0.1356, 0.1718, 0.7675], ["O", 0.01, 0.8603, 0.7141], ["Al", 0.3654, 0.0228, 0.738], ["N", 0.3464, 0.2142, 0.5994], ["O", 0.7505, 0.445, 0.7823], ["Ca", 0.6166, 0.2305, 0.7083], ["O", 0.8625, 0.6722, 0.596], ["O", 0.2502, 0.6746, 0.8996], ["Ca", 0.1462, 0.6354, 0.6237], ["N", 0.6838, 0.3572, 0.5993], ["Ca", 0.5184, 0.3113, 0.7776], ["O", 0.3331, 0.6483, 0.5985], ["Al", 0.4273, 0.57, 0.7778], ["O", 0.1942, 0.9584, 0.658], ["O", 0.3094, 0.1549, 0.7348], ["Ca", 0.7621, 0.8839, 0.7895], ["O", 0.1523, 0.8389, 0.9626], ["Ca", 0.034, 0.0566, 0.8892], ["Ca", 0.6998, 0.0803, 0.9035], ["Al", 0.41, 0.3613, 0.6644], ["Ca", 0.8232, 0.0006, 0.614], ["O", 0.4346, 0.2506, 0.9081], ["O", 0.5301, 0.5202, 0.5948], ["Ca", 0.4528, 0.9806, 0.7884], ["Ca", 0.9487, 0.4566, 0.6994], ["O", 0.5009, 0.4741, 0.9624], ["Ca", 0.5983, 0.9316, 0.7391], ["O", 0.4034, 0.1348, 0.8078], ["O", 0.472, 0.9498, 0.9638], ["N", 0.2596, 0.3729, 0.6518], ["O", 0.9647, 0.0717, 0.812], ["Al", 0.3714, 0.0314, 0.6676], ["O", 0.4263, 0.2108, 0.6738], ["Al", 0.853, 0.5155, 0.6091], ["Ca", 0.157, 0.2652, 0.611], ["Ca", 0.1938, 0.6801, 0.9429], ["O", 0.8418, 0.0974, 0.7631], ["O", 0.3422, 0.1499, 0.9633], ["N", 0.5534, 0.1175, 0.7492], ["Ca", 0.7012, 0.5095, 0.6761], ["O", 0.6302, 0.8085, 0.6331], ["Ca", 0.2086, 0.1439, 0.8196], ["Al", 0.6704, 0.5172, 0.9521], ["O", 0.5601, 0.5111, 0.8672], ["Al", 0.2488, 0.2814, 0.7414], ["O", 0.9919, 0.4996, 0.5946], ["O", 0.0043, 0.4955, 0.7426], ["Al", 0.1575, 0.4288, 0.8192], ["N", 0.0428, 0.0286, 0.9621], ["O", 0.9384, 0.214, 0.6271], ["O", 0.5033, 0.7907, 0.8651], ["Al", 0.9953, 0.1715, 0.7832], ["O", 0.5365, 0.7511, 0.7665], ["N", 0.8095, 0.2178, 0.6884], ["Ca", 0.3079, 0.3108, 0.9382], ["O", 0.2943, 0.5726, 0.7998], ["O", 0.6167, 0.0176, 0.8247], ["Al", 0.6544, 0.9108, 0.8466], ["Al", 0.1829, 0.0038, 0.952], ["O", 0.3587, 0.6634, 0.9638], ["O", 0.5287, 0.5185, 0.7965], ["Ca", 0.4535, 0.0619, 0.8459], ["Ca", 0.8411, 0.9897, 0.9468], ["O", 0.8097, 0.661, 0.9669], ["Ca", 0.5675, 0.6442, 0.7248], ["O", 0.1883, 0.6583, 0.6819], ["N", 0.8951, 0.5351, 0.6456], ["O", 0.8581, 0.8851, 0.9091], ["Ca", 0.9369, 0.7643, 0.9322], ["O", 0.655, 0.8217, 0.966], ["Ca", 0.4334, 0.5774, 0.6282], ["N", 0.3577, 0.4702, 0.7467], ["O", 0.462, 0.7649, 0.7042], ["N", 0.452, 0.0071, 0.8916], ["Ca", 0.4733, 0.8776, 0.6136], ["Ca", 0.1783, 0.082, 0.6949], ["Ca", 0.2117, 0.638, 0.7602], ["Ca", 0.3397, 0.333, 0.8731], ["N", 0.4496, 0.9275, 0.6573], ["O", 0.2634, 0.0982, 0.8639], ["O", 0.7138, 0.5723, 0.9191], ["N", 0.7888, 0.1647, 0.956], ["Ca", 0.0357, 0.7485, 0.6742], ["Al", 0.8753, 0.867, 0.6965], ["O", 0.814, 0.7376, 0.6721], ["Ca", 0.6526, 0.9196, 0.6736], ["N", 0.6655, 0.0047, 0.5838]]}, "structure_after_r2scan": {"lattice_angstrom": [[9.567, 5.524, 0.0], [-9.567, 5.524, 0.0], [0.0, 0.0, 50.176]], "sites_fractional": [["Ga", 0.9978, 0.5003, 0.5589], ["Ga", 0.1802, 0.8343, 0.561], ["Ga", 0.0035, 0.0015, 0.5597], ["Ga", 0.1661, 0.3312, 0.5502], ["Ga", 0.3264, 0.6587, 0.5614], ["Ga", 0.3419, 0.1761, 0.5627], ["Ga", 0.5077, 0.5075, 0.559], ["Ga", 0.6645, 0.8512, 0.5586], ["Ga", 0.5189, 0.0063, 0.5579], ["Ga", 0.6709, 0.3393, 0.5613], ["Ga", 0.8396, 0.674, 0.5591], ["Ga", 0.8128, 0.1488, 0.5598], ["N", 0.1669, 0.6634, 0.5465], ["N", 0.3448, 0.0071, 0.5482], ["N", 0.1705, 0.1657, 0.546], ["N", 0.335, 0.5002, 0.5464], ["N", 0.488, 0.8239, 0.5455], ["N", 0.5049, 0.3399, 0.5464], ["N", 0.672, 0.6807, 0.5476], ["N", 0.8409, 0.0017, 0.545], ["N", 0.6708, 0.1788, 0.5445], ["N", 0.8347, 0.5049, 0.5459], ["N", 0.012, 0.8389, 0.5475], ["N", 0.9928, 0.3259, 0.5482], ["Ga", 0.1673, 0.6672, 0.5079], ["Ga", 0.3352, 0.0014, 0.5088], ["Ga", 0.1675, 0.1633, 0.5069], ["Ga", 0.3367, 0.5034, 0.5068], ["Ga", 0.4979, 0.8318, 0.5071], ["Ga", 0.5009, 0.3333, 0.5082], ["Ga", 0.6682, 0.6693, 0.5081], ["Ga", 0.8347, 0.0002, 0.5069], ["Ga", 0.6668, 0.1691, 0.5067], ["Ga", 0.832, 0.4998, 0.5077], ["Ga", 0.002, 0.8337, 0.5083], ["Ga", 0.9956, 0.3321, 0.5073], ["N", 0.0, 0.5, 0.4947], ["N", 0.1667, 0.8333, 0.4947], ["N", 0.0, 0.0, 0.4947], ["N", 0.1667, 0.3333, 0.4947], ["N", 0.3333, 0.6667, 0.4947], ["N", 0.3333, 0.1667, 0.4947], ["N", 0.5, 0.5, 0.4947], ["N", 0.6667, 0.8333, 0.4947], ["N", 0.5, 0.0, 0.4947], ["N", 0.6667, 0.3333, 0.4947], ["N", 0.8333, 0.6667, 0.4947], ["N", 0.8333, 0.1667, 0.4947], ["Ga", 0.0, 0.5, 0.4557], ["Ga", 0.1667, 0.8333, 0.4557], ["Ga", 0.0, 0.0, 0.4557], ["Ga", 0.1667, 0.3333, 0.4557], ["Ga", 0.3333, 0.6667, 0.4557], ["Ga", 0.3333, 0.1667, 0.4557], ["Ga", 0.5, 0.5, 0.4557], ["Ga", 0.6667, 0.8333, 0.4557], ["Ga", 0.5, 0.0, 0.4557], ["Ga", 0.6667, 0.3333, 0.4557], ["Ga", 0.8333, 0.6667, 0.4557], ["Ga", 0.8333, 0.1667, 0.4557], ["N", 0.1667, 0.6667, 0.4429], ["N", 0.3333, 1.0, 0.4429], ["N", 0.1667, 0.1667, 0.4429], ["N", 0.3333, 0.5, 0.4429], ["N", 0.5, 0.8333, 0.4429], ["N", 0.5, 0.3333, 0.4429], ["N", 0.6667, 0.6667, 0.4429], ["N", 0.8333, 1.0, 0.4429], ["N", 0.6667, 0.1667, 0.4429], ["N", 0.8333, 0.5, 0.4429], ["N", 0.0, 0.8333, 0.4429], ["N", 1.0, 0.3333, 0.4429], ["Ga", 0.1667, 0.6667, 0.4039], ["Ga", 0.3333, 1.0, 0.4039], ["Ga", 0.1667, 0.1667, 0.4039], ["Ga", 0.3333, 0.5, 0.4039], ["Ga", 0.5, 0.8333, 0.4039], ["Ga", 0.5, 0.3333, 0.4039], ["Ga", 0.6667, 0.6667, 0.4039], ["Ga", 0.8333, 1.0, 0.4039], ["Ga", 0.6667, 0.1667, 0.4039], ["Ga", 0.8333, 0.5, 0.4039], ["Ga", 0.0, 0.8333, 0.4039], ["Ga", 1.0, 0.3333, 0.4039], ["N", 0.0, 0.5, 0.3911], ["N", 0.1667, 0.8333, 0.3911], ["N", 0.0, 0.0, 0.3911], ["N", 0.1667, 0.3333, 0.3911], ["N", 0.3333, 0.6667, 0.3911], ["N", 0.3333, 0.1667, 0.3911], ["N", 0.5, 0.5, 0.3911], ["N", 0.6667, 0.8333, 0.3911], ["N", 0.5, 0.0, 0.3911], ["N", 0.6667, 0.3333, 0.3911], ["N", 0.8333, 0.6667, 0.3911], ["N", 0.8333, 0.1667, 0.3911], ["Ga", 0.0, 0.5, 0.3521], ["Ga", 0.1667, 0.8333, 0.3521], ["Ga", 0.0, 0.0, 0.3521], ["Ga", 0.1667, 0.3333, 0.3521], ["Ga", 0.3333, 0.6667, 0.3521], ["Ga", 0.3333, 0.1667, 0.3521], ["Ga", 0.5, 0.5, 0.3521], ["Ga", 0.6667, 0.8333, 0.3521], ["Ga", 0.5, 0.0, 0.3521], ["Ga", 0.6667, 0.3333, 0.3521], ["Ga", 0.8333, 0.6667, 0.3521], ["Ga", 0.8333, 0.1667, 0.3521], ["N", 0.1667, 0.6667, 0.3394], ["N", 0.3333, 1.0, 0.3394], ["N", 0.1667, 0.1667, 0.3394], ["N", 0.3333, 0.5, 0.3394], ["N", 0.5, 0.8333, 0.3394], ["N", 0.5, 0.3333, 0.3394], ["N", 0.6667, 0.6667, 0.3394], ["N", 0.8333, 1.0, 0.3394], ["N", 0.6667, 0.1667, 0.3394], ["N", 0.8333, 0.5, 0.3394], ["N", 0.0, 0.8333, 0.3394], ["N", 1.0, 0.3333, 0.3394], ["H", 0.3333, 1.0, 0.3191], ["H", 0.1667, 0.1667, 0.3191], ["H", 0.3333, 0.5, 0.3191], ["H", 0.5, 0.8333, 0.3191], ["H", 0.6667, 0.6667, 0.3191], ["H", 0.6667, 0.1667, 0.3191], ["H", 0.8333, 0.5, 0.3191], ["H", 0.0, 0.8333, 0.3191], ["H", 1.0, 0.3333, 0.3191], ["Ga", 0.9968, 0.4983, 0.9943], ["Ga", 0.1601, 0.83, 0.0005], ["Ga", 0.0035, 0.0035, 0.9986], ["Ga", 0.1586, 0.3281, 0.0067], ["Ga", 0.3333, 0.6638, 0.0004], ["Ga", 0.3358, 0.165, 0.0011], ["Ga", 0.4974, 0.4973, 0.9996], ["Ga", 0.6664, 0.8294, 0.0022], ["Ga", 0.4933, 0.9901, 0.0002], ["Ga", 0.6689, 0.336, 0.9999], ["Ga", 0.8318, 0.6668, 0.0026], ["Ga", 0.821, 0.1629, 0.9938], ["N", 0.1637, 0.6627, 0.0112], ["N", 0.3295, 0.9955, 0.0131], ["N", 0.1711, 0.1681, 0.014], ["N", 0.3302, 0.4954, 0.0127], ["N", 0.4978, 0.8291, 0.0142], ["N", 0.5009, 0.3325, 0.0127], ["N", 0.6603, 0.6609, 0.0142], ["N", 0.8339, 0.0036, 0.0114], ["N", 0.6595, 0.1637, 0.0115], ["N", 0.8353, 0.4986, 0.0127], ["N", 0.9979, 0.8346, 0.0137], ["N", 0.9912, 0.3291, 0.0111], ["Ga", 0.1651, 0.6654, 0.0507], ["Ga", 0.3331, 0.9989, 0.0518], ["Ga", 0.1671, 0.1651, 0.0527], ["Ga", 0.3348, 0.5009, 0.0523], ["Ga", 0.4999, 0.8333, 0.0522], ["Ga", 0.5009, 0.3335, 0.0516], ["Ga", 0.6659, 0.666, 0.0523], ["Ga", 0.8342, 0.0021, 0.0505], ["Ga", 0.6661, 0.1662, 0.0507], ["Ga", 0.8342, 0.4995, 0.0513], ["Ga", 0.9999, 0.834, 0.0519], ["Ga", 0.9953, 0.3328, 0.051], ["N", 0.0, 0.5, 0.0645], ["N", 0.1667, 0.8333, 0.0645], ["N", 0.0, 0.0, 0.0645], ["N", 0.1667, 0.3333, 0.0645], ["N", 0.3333, 0.6667, 0.0645], ["N", 0.3333, 0.1667, 0.0645], ["N", 0.5, 0.5, 0.0645], ["N", 0.6667, 0.8333, 0.0645], ["N", 0.5, 0.0, 0.0645], ["N", 0.6667, 0.3333, 0.0645], ["N", 0.8333, 0.6667, 0.0645], ["N", 0.8333, 0.1667, 0.0645], ["Ga", 0.0, 0.5, 0.1035], ["Ga", 0.1667, 0.8333, 0.1035], ["Ga", 0.0, 0.0, 0.1035], ["Ga", 0.1667, 0.3333, 0.1035], ["Ga", 0.3333, 0.6667, 0.1035], ["Ga", 0.3333, 0.1667, 0.1035], ["Ga", 0.5, 0.5, 0.1035], ["Ga", 0.6667, 0.8333, 0.1035], ["Ga", 0.5, 0.0, 0.1035], ["Ga", 0.6667, 0.3333, 0.1035], ["Ga", 0.8333, 0.6667, 0.1035], ["Ga", 0.8333, 0.1667, 0.1035], ["N", 0.1667, 0.6667, 0.1163], ["N", 0.3333, 1.0, 0.1163], ["N", 0.1667, 0.1667, 0.1163], ["N", 0.3333, 0.5, 0.1163], ["N", 0.5, 0.8333, 0.1163], ["N", 0.5, 0.3333, 0.1163], ["N", 0.6667, 0.6667, 0.1163], ["N", 0.8333, 1.0, 0.1163], ["N", 0.6667, 0.1667, 0.1163], ["N", 0.8333, 0.5, 0.1163], ["N", 0.0, 0.8333, 0.1163], ["N", 1.0, 0.3333, 0.1163], ["Ga", 0.1667, 0.6667, 0.1553], ["Ga", 0.3333, 1.0, 0.1553], ["Ga", 0.1667, 0.1667, 0.1553], ["Ga", 0.3333, 0.5, 0.1553], ["Ga", 0.5, 0.8333, 0.1553], ["Ga", 0.5, 0.3333, 0.1553], ["Ga", 0.6667, 0.6667, 0.1553], ["Ga", 0.8333, 1.0, 0.1553], ["Ga", 0.6667, 0.1667, 0.1553], ["Ga", 0.8333, 0.5, 0.1553], ["Ga", 0.0, 0.8333, 0.1553], ["Ga", 1.0, 0.3333, 0.1553], ["N", 0.0, 0.5, 0.168], ["N", 0.1667, 0.8333, 0.168], ["N", 0.0, 0.0, 0.168], ["N", 0.1667, 0.3333, 0.168], ["N", 0.3333, 0.6667, 0.168], ["N", 0.3333, 0.1667, 0.168], ["N", 0.5, 0.5, 0.168], ["N", 0.6667, 0.8333, 0.168], ["N", 0.5, 0.0, 0.168], ["N", 0.6667, 0.3333, 0.168], ["N", 0.8333, 0.6667, 0.168], ["N", 0.8333, 0.1667, 0.168], ["Ga", 0.0, 0.5, 0.207], ["Ga", 0.1667, 0.8333, 0.207], ["Ga", 0.0, 0.0, 0.207], ["Ga", 0.1667, 0.3333, 0.207], ["Ga", 0.3333, 0.6667, 0.207], ["Ga", 0.3333, 0.1667, 0.207], ["Ga", 0.5, 0.5, 0.207], ["Ga", 0.6667, 0.8333, 0.207], ["Ga", 0.5, 0.0, 0.207], ["Ga", 0.6667, 0.3333, 0.207], ["Ga", 0.8333, 0.6667, 0.207], ["Ga", 0.8333, 0.1667, 0.207], ["N", 0.1667, 0.6667, 0.2198], ["N", 0.3333, 1.0, 0.2198], ["N", 0.1667, 0.1667, 0.2198], ["N", 0.3333, 0.5, 0.2198], ["N", 0.5, 0.8333, 0.2198], ["N", 0.5, 0.3333, 0.2198], ["N", 0.6667, 0.6667, 0.2198], ["N", 0.8333, 1.0, 0.2198], ["N", 0.6667, 0.1667, 0.2198], ["N", 0.8333, 0.5, 0.2198], ["N", 0.0, 0.8333, 0.2198], ["N", 1.0, 0.3333, 0.2198], ["H", 0.3333, 1.0, 0.2401], ["H", 0.1667, 0.1667, 0.2401], ["H", 0.3333, 0.5, 0.2401], ["H", 0.5, 0.8333, 0.2401], ["H", 0.6667, 0.6667, 0.2401], ["H", 0.6667, 0.1667, 0.2401], ["H", 0.8333, 0.5, 0.2401], ["H", 0.0, 0.8333, 0.2401], ["H", 1.0, 0.3333, 0.2401], ["Ca", 0.1738, 0.9864, 0.6159], ["Al", 0.322, 0.0688, 0.8962], ["Ca", 0.7253, 0.6655, 0.6292], ["O", 0.4711, 0.4486, 0.6917], ["Ca", 0.645, 0.4004, 0.8923], ["Ca", 0.2779, 0.4613, 0.7013], ["O", 0.9203, 0.0142, 0.6799], ["Ca", 0.5197, 0.146, 0.9427], ["Ca", 0.6468, 0.715, 0.8958], ["O", 0.7751, 0.0293, 0.8683], ["O", 0.115, 0.238, 0.7167], ["O", 0.6748, 0.7816, 0.8301], ["O", 0.5356, 0.8301, 0.9181], ["O", 0.8576, 0.755, 0.7792], ["O", 0.174, 0.987, 0.9173], ["N", 0.2418, 0.8482, 0.7607], ["Ca", 0.458, 0.5921, 0.8368], ["Ca", 0.0864, 0.4427, 0.8919], ["O", 0.049, 0.4103, 0.8484], ["Al", 0.4084, 0.8171, 0.8934], ["O", 0.6795, 0.3616, 0.9609], ["Al", 0.5127, 0.3521, 0.6079], ["Ca", 0.0021, 0.2329, 0.669], ["O", 0.0049, 0.0222, 0.5966], ["Ca", 0.7774, 0.2822, 0.6412], ["N", 0.9924, 0.4938, 0.9568], ["Ca", 0.8048, 0.2833, 0.772], ["Al", 0.3124, 0.7648, 0.6881], ["O", 0.7822, 0.315, 0.9105], ["Al", 0.8338, 0.3414, 0.9454], ["O", 0.737, 0.4732, 0.7176], ["Ca", 0.0642, 0.9118, 0.7583], ["O", 0.2222, 0.8371, 0.597], ["O", 0.008, 0.3159, 0.7973], ["Ca", 0.7328, 0.6045, 0.8132], ["Al", 0.5056, 0.8165, 0.9529], ["O", 0.3341, 0.9286, 0.7039], ["O", 0.1628, 0.2898, 0.902], ["Ca", 0.8682, 0.1099, 0.7203], ["O", 0.7128, 0.8602, 0.7158], ["Ca", 0.8443, 0.5756, 0.7556], ["O", 0.5336, 0.4232, 0.6411], ["Ca", 0.8714, 0.1896, 0.8365], ["O", 0.248, 0.3405, 0.8332], ["O", 0.1328, 0.1519, 0.7726], ["O", 0.9858, 0.8547, 0.7141], ["Al", 0.3434, 0.9978, 0.7381], ["N", 0.3367, 0.2067, 0.5995], ["O", 0.7277, 0.4237, 0.7885], ["Ca", 0.5951, 0.227, 0.7103], ["O", 0.854, 0.6694, 0.5954], ["O", 0.2433, 0.6723, 0.9004], ["Ca", 0.1403, 0.6463, 0.6246], ["N", 0.6769, 0.3527, 0.5992], ["Ca", 0.497, 0.3074, 0.782], ["O", 0.3206, 0.6379, 0.5986], ["Al", 0.4126, 0.5485, 0.7785], ["O", 0.1701, 0.9358, 0.6594], ["O", 0.2747, 0.1161, 0.7335], ["Ca", 0.7428, 0.8709, 0.789], ["O", 0.1458, 0.8379, 0.9634], ["Ca", 0.0336, 0.0533, 0.8896], ["Ca", 0.6906, 0.078, 0.9041], ["Al", 0.3957, 0.3289, 0.6647], ["Ca", 0.8115, 0.9945, 0.6167], ["O", 0.4261, 0.2467, 0.9085], ["O", 0.5218, 0.5124, 0.5954], ["Ca", 0.442, 0.9734, 0.7886], ["Ca", 0.9323, 0.4524, 0.7058], ["O", 0.496, 0.472, 0.9627], ["Ca", 0.5348, 0.8766, 0.7365], ["O", 0.3899, 0.1202, 0.8098], ["O", 0.4694, 0.9489, 0.9637], ["N", 0.2387, 0.3346, 0.6548], ["O", 0.9505, 0.0583, 0.8149], ["Al", 0.3453, 0.9927, 0.6693], ["O", 0.4143, 0.1771, 0.6732], ["Al", 0.8459, 0.5135, 0.6083], ["Ca", 0.1409, 0.2543, 0.6126], ["Ca", 0.1909, 0.6821, 0.9434], ["O", 0.8399, 0.087, 0.7648], ["O", 0.3382, 0.1473, 0.9637], ["N", 0.5334, 0.094, 0.7488], ["Ca", 0.6882, 0.4933, 0.6763], ["O", 0.6112, 0.7882, 0.632], ["Ca", 0.192, 0.1233, 0.8208], ["Al", 0.665, 0.5158, 0.9521], ["O", 0.5535, 0.5105, 0.8674], ["Al", 0.2291, 0.248, 0.7439], ["O", 0.9887, 0.5017, 0.5951], ["O", 0.9706, 0.4701, 0.7489], ["Al", 0.149, 0.4131, 0.8205], ["N", 0.0419, 0.0354, 0.9625], ["O", 0.9275, 0.2119, 0.6281], ["O", 0.4879, 0.7887, 0.8645], ["Al", 0.9879, 0.1563, 0.7856], ["O", 0.5174, 0.7243, 0.7663], ["N", 0.7942, 0.231, 0.6889], ["Ca", 0.2992, 0.3071, 0.9387], ["O", 0.2813, 0.5558, 0.8007], ["O", 0.6115, 0.0139, 0.8244], ["Al", 0.6436, 0.9048, 0.8465], ["Al", 0.1773, 0.0025, 0.9525], ["O", 0.3561, 0.6633, 0.964], ["O", 0.5167, 0.5109, 0.7996], ["Ca", 0.4415, 0.0438, 0.8466], ["Ca", 0.8392, 0.9902, 0.9463], ["O", 0.8046, 0.6592, 0.9671], ["Ca", 0.5652, 0.6017, 0.7259], ["O", 0.1415, 0.6236, 0.6864], ["N", 0.8783, 0.5414, 0.6446], ["O", 0.857, 0.8815, 0.9094], ["Ca", 0.9322, 0.7594, 0.9324], ["O", 0.6532, 0.8241, 0.9661], ["Ca", 0.4157, 0.5588, 0.6285], ["N", 0.3591, 0.4327, 0.7491], ["O", 0.4223, 0.7104, 0.7029], ["N", 0.4451, 0.0039, 0.8931], ["Ca", 0.4609, 0.8655, 0.6131], ["Ca", 0.149, 0.0697, 0.6938], ["Ca", 0.1776, 0.6156, 0.7659], ["Ca", 0.3333, 0.3258, 0.873], ["N", 0.3968, 0.8663, 0.6568], ["O", 0.2513, 0.0879, 0.8652], ["O", 0.7079, 0.5712, 0.9192], ["N", 0.786, 0.1643, 0.9564], ["Ca", 0.0066, 0.7312, 0.6762], ["Al", 0.8469, 0.8556, 0.6974], ["O", 0.7752, 0.7211, 0.674], ["Ca", 0.6075, 0.8588, 0.6734], ["N", 0.6618, 0.0012, 0.5846]]}, "definitions": "The barrier for holes is the channel's valence edge less the insulator's, and that for electrons is the insulator's conduction edge less the channel's. By our own rule, the glass's valence edge passes over one filled level for every 20 anions, which in oxides usually puts it 0.2 to 0.7 eV under the highest, and with nitrogen can put it further. Its conduction edge passes over up to as many empty levels that are spread over fewer than ten atoms.", "run_times": ["r²SCAN and HSE06 on the channel's crystal (4 atoms): 11 s on 16 vCPUs (Intel Xeon).", "melt, quench and vibrations of the glass with PET-MAD, 6 runs (117 atoms): 1,423 to 1,613 s each on 4 vCPUs (AMD EPYC).", "r²SCAN relaxation of the glass in the DFT code, 6 runs (117 atoms): 205 to 832 s each on 16 vCPUs (AMD EPYC, Intel Xeon).", "levels of the glass in the DFT code, once with HSE06 and twice with dielectric-dependent PBE0, 6 runs (117 atoms): 397 to 1,168 s each on 16 vCPUs (Intel Xeon).", "melt and quench of the insulator on the channel with PET-MAD, 10 runs (299 atoms): 683 to 2,043 s each on 16 vCPUs (AMD EPYC).", "r²SCAN relaxation of the stack in the DFT code, 10 runs (389 atoms): 645 to 1,623 s each on 16 vCPUs (AMD EPYC, Intel Xeon)."]}